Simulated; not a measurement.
{"formula": "La3Ag2Ga3", "space_group": "Cmcm", "property": "optical response and colour of a metal", "method": {"name": "r²SCAN", "program": "dft", "known_error": "In our tests on 21 metals, its reflectance near 633 nm missed the measured one by 4 percentage points in the median, but by 19 to 28 in copper, TiN and AuAl₂, and in an earlier test by 38 in VN."}, "notes": ["The spectrum is that of independent particles, without local fields or spin–orbit coupling. The free electrons' damping isn't calculated, but taken as 0.1 eV. The transitions between bands are smeared by 0.1 eV, and their lifetimes, which would smooth peaks and dips, are left out.", "A reflectance is a flat surface's at normal incidence, and the colour is that of its mirror reflection in daylight. They and ε are means over polarisations. The film is free-standing and has that mean ε, and the sunlight is AM1.5G. The sphere is far smaller than the wavelength, and a value for a range is a mean over photon energy.", "r²SCAN puts the filled d bands of Ag too high, so any transitions from them begin too low, in a true metal by some tenths of an eV. r²SCAN misplaces the f levels of La, so the transitions from or to them are unreliable.", "The lowest plasmon is taken as the first energy at which ε₁ rises through zero with an ε₂ under 2, or under 5 if that zero is sharp. The strongest peak of energy loss can lie far higher. Over 8 eV ε₁ often grazes zero, so the plasmon can be many eV wide, and another zero could have counted. Its energy hasn't been tested against measurement."], "structure": {"cell": {"a": 4.685, "b": 10.855, "c": 15.665}, "sites": [["La", "4c", 0, 0.1175, 0.25], ["La", "8f", 0, 0.388, 0.1062], ["Ag", "8f", 0, 0.3113, 0.5998], ["Ga", "4c", 0, 0.8268, 0.25], ["Ga", "8f", 0, 0.1007, 0.0403]], "relaxed_in": "r²SCAN", "starting_structure": "a calculated one from the Alexandria database"}, "values": {"unscreened_plasma_energy_of_free_electrons_eV": 2.51, "least_unscreened_plasma_energy_over_polarisations_eV": 2.04, "polarisation_of_plasmon_and_onset": "along a", "lowest_plasmon_eV": 12.3, "interband_onset_eV": null, "reflectance_percent": {"450 nm": 50, "550 nm": 55, "633 nm": 54, "650 nm": 54}, "permittivity_at_633_nm": {"ε1": -1.3, "ε2": 19}, "interband_ε2": {"0.5 eV": 58, "0.75 eV": 42, "1 eV": 36, "1.25 eV": 26, "1.5 eV": 22, "2 eV": 19, "3 eV": 8.7, "5 eV": 7.8}, "plasmonic_quality_−ε1/ε2_at_633_nm": 0.07, "colour_CIELAB": {"L*": 79, "a*": -2, "b*": 4, "C*": 5}, "sunlight_absorbed_by_an_opaque_piece_percent": 44, "daylight_through_a_10_nm_film_percent": 27, "width_of_hyperbolic_range_eV": 0.0, "absorption_of_a_small_sphere_in_water_um2_per_um3": {"400 to 700 nm": 21, "700 to 1350 nm": 6.0}, "mean_interband_ε2_from_800_to_2500_nm": 35}, "ground_state": {"method": "r²SCAN", "program": "dft", "energy_above_hull_meV_per_atom": 37, "magnetic_order": "none"}, "notes_on_the_results": {"notes": ["The free electrons' plasma energy is 2.51 eV (3.1 along a, 2.3 along b and 2.0 along c). The plasmon is given for light polarised along a, where the crystal conducts best. That polarisation's ε₁ first rises through zero at 1.30 eV, but with an ε₂ of 20 that is too damped to count as a plasmon. The lowest zero that is sharp, or has little loss, is the plasmon at 12.30 eV.", "For light polarised along a, the ε₂ of the transitions between bands is already over 1 at 0.3 eV, the lowest energy that is looked at, so no onset is given. A clear window, in which it stays under 1 just above the plasmon, is looked for only where the plasmon lies under 5 eV.", "At 633 nm, by axis, ε is −0.16 + 18i along a, −4.9 + 20i along b and 1.2 + 19i along c. Depending on the polarisation, it reflects 52% along a, 59% along b and 52% along c, a contrast of 7 points.", "The absorption of a small sphere of it in water has no strong, clear peak between 0.5 and 5 eV, but rises to 64 μm² per μm³ by 5 eV. The sphere's plasmon needs ε₁ near −3.5 and a small ε₂.", "From 3.15 eV to 4.70 eV, ε₁ is negative for one polarisation and positive for another, and that is the widest of several such stretches. But to count as hyperbolic it has to be larger in size than ε₂ in both, and no such range is 0.05 eV wide. Within that stretch it comes nearest at 3.43 eV, where ε is 1.5 + 8.1i along a, −1.6 + 7.5i along b and 1.7 + 8.5i along c."]}, "run_times": {"this_property": ["r²SCAN single point with independent-particle optics (16 atoms, 160 k-points, 40-point k-mesh for the optics, 294 bands, k·p interpolation between the k-points): 2.0 min on 16 vCPUs (Intel Xeon)."]}}